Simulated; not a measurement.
{"formula": "Y4Bi2AsTe", "space_group": "P2/m", "property": "optical response and colour of a metal", "method": {"name": "r²SCAN+rVV10", "program": "dft", "known_error": "In our tests on 21 metals, its reflectance near 633 nm missed the measured one by 4 percentage points in the median, but by 19 to 28 in copper, TiN and AuAl₂, and in an earlier test by 38 in VN."}, "notes": ["The spectrum is that of independent particles, without local fields or spin–orbit coupling. The free electrons' damping isn't calculated, but taken as 0.1 eV. The transitions between bands are smeared by 0.1 eV, and their lifetimes, which would smooth peaks and dips, are left out.", "A reflectance is a flat surface's at normal incidence, and the colour is that of its mirror reflection in daylight. They and ε are means over polarisations. The film is free-standing and has that mean ε, and the sunlight is AM1.5G. The sphere is far smaller than the wavelength, and a value for a range is a mean over photon energy.", "The lowest plasmon is taken as the first energy at which ε₁ rises through zero with an ε₂ under 2, or under 5 if that zero is sharp. The strongest peak of energy loss can lie far higher."], "values": {"unscreened_plasma_energy_of_free_electrons_eV": 3.46, "least_unscreened_plasma_energy_over_polarisations_eV": 3.39, "polarisation_of_plasmon_and_onset": "none, as they are those of the mean ε", "lowest_plasmon_eV": 0.87, "interband_onset_eV": null, "width_of_clear_window_above_plasmon_eV": 0.0, "reflectance_percent": {"450 nm": 38, "550 nm": 35, "633 nm": 35, "650 nm": 35}, "permittivity_at_633_nm": {"ε1": 9.1, "ε2": 9.2}, "interband_ε2": {"0.5 eV": 2.5, "0.75 eV": 0.88, "1 eV": 3.1, "1.25 eV": 6.0, "1.5 eV": 7.1, "2 eV": 9.1, "3 eV": 12, "5 eV": 9.8}, "colour_CIELAB": {"L*": 66, "a*": 3, "b*": -3, "C*": 4}, "sunlight_absorbed_by_an_opaque_piece_percent": 62, "daylight_through_a_10_nm_film_percent": 41, "width_of_hyperbolic_range_eV": 0.0, "absorption_of_a_small_sphere_in_water_um2_per_um3": {"400 to 700 nm": 10, "700 to 1350 nm": 5.5}, "mean_interband_ε2_from_800_to_2500_nm": 3.8}, "structure": {"cell": {"a": 7.526, "b": 4.326, "c": 7.509, "beta": 109.39}, "sites": [["Y", "2m", 0.2332, 0, 0.7352], ["Y", "2n", 0.2381, 0.5, 0.2569], ["Bi", "1a", 0, 0, 0], ["Bi", "1e", 0.5, 0.5, 0], ["As", "1f", 0, 0.5, 0.5], ["Te", "1g", 0.5, 0, 0.5]], "relaxed_in": "r²SCAN+rVV10", "starting_structure": "a calculated one from the Alexandria database"}, "ground_state": {"method": "r²SCAN+rVV10", "program": "dft", "energy_above_hull_meV_per_atom": 45, "magnetic_order": "none"}, "notes_on_the_results": {"notes": ["The free electrons' plasma energy is 3.46 eV (3.5 at 54° from c, 3.5 along b and 3.4 at 35° from a). With the transitions between bands, the lowest plasmon lies at 0.87 eV, where the mean ε₁ rises through zero and ε₂, with the free electrons' part, is 3.3. With such a loss a zero counts only if its width is under a fifth of its energy, and this one's width is 0.15 eV, which depends on the assumed damping.", "Up to 8 eV, the mean ε₂ of the transitions between bands has a local peak of 13 at 3.2 eV. It is already over 1 at 0.3 eV, the lowest energy that is looked at, so no onset is given. It is over 1 at the plasmon, so no clear window, in which it would stay under 1, opens there.", "At 633 nm, depending on the polarisation, the reflectance runs from 34 to 37%, a contrast of 3 points.", "Between 0.5 and 5 eV, a small sphere of it in water absorbs with its most prominent peak at 0.81 eV, where its cross-section for each volume is 26 μm² per μm³ and ε is −3.6 + 2.7i for the polarisation that absorbs most. By 5 eV that cross-section has risen further, to 48. The sphere's plasmon needs ε₁ near −3.5 and a small ε₂.", "From 4.96 eV to 5.05 eV, ε₁ is negative for one polarisation and positive for another. But to count as hyperbolic it has to be larger in size than ε₂ in both, and no such range is 0.05 eV wide. Within that stretch it comes nearest at 5.01 eV, where ε is −0.20 + 9.6i nearly perpendicular to the ab plane and 0.23 + 9.9i along b."]}, "run_times": {"this_property": ["r²SCAN+rVV10 single point with independent-particle optics (8 atoms, 250 k-points, 137 bands, k·p interpolation between the k-points): 48 s on 16 vCPUs (AMD EPYC)."]}}